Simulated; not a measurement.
{"formula": "FeIn2S4", "space_group": "Fd-3m", "property": "orbital make-up of the electronic states", "method": {"name": "r²SCAN, with Löwdin's projections of the states", "program": "our DFT code", "known_error": "In our tests on 61 crystals, our DFT code and VASP agreed within 0.05 eV on a centre and 1 point on a share nine times in ten, but another choice of orbitals often changes a share by 10 to 60% of itself, and typically moves a centre by 0.1 eV, or by 0.3 for an early metal's d and 0.7 for a metal's p."}, "notes": ["Our DFT code projects the states on free atoms' orbitals, made orthogonal by Löwdin's method, and our own script averages over energy, so counts and shares are approximate.", "A shell's centre is the mean energy of the middle 80% of its filled states, over all its element's atoms, and its marks are the means around their 10% and 90% points. Its count includes its share of the bonds, so a formally empty shell has one too.", "Energies are from the valence-band top, and states are counted down to −12 eV, or −17 for In 5s, In 5p and S 3p. A shell may have gaps between its marks, so its centre is a mean and needn't be a level. Weight in a distant band can pull a mark far out, and the centre too.", "The shares of the highest filled and the lowest empty state are means over any states that are degenerate with them. Those within 0.3 eV can differ, since a flatter band nearby can outweigh that state.", "The rest of the states lies in shells that aren't named, such as most elements' outer s, or in no orbital, as between the atoms. Most metals' empty p shells aren't projected on, so their neighbours' counts and shares take in part of that weight.", "These states are calculated without spin–orbit coupling, which would split In 5p.", "The remaining notes are on the crystal's structure and ground state.", "r²SCAN can choose the wrong magnetic order, or give one to a crystal that really has none."], "caution": "The crystal's structure or ground state is in some doubt; see the notes after the results.", "structure": {"origin_choice": 2, "cell": {"a": 10.64}, "sites": [["Fe", "8a", 0.125, 0.125, 0.125], ["In", "16d", 0.5, 0.5, 0.5], ["S", "32e", 0.2535, 0.2535, 0.2535]], "relaxed_in": "r²SCAN", "starting_structure": "a calculated one from the Alexandria database"}, "values": {"filled_shells": {"Fe 3d": {"electrons_per_atom": 6.3, "centre_eV": -3.48, "lower_mark_eV": -5.3, "upper_mark_eV": -0.8}, "In 5s": {"electrons_per_atom": 0.9, "centre_eV": -7.12, "lower_mark_eV": -14.0, "upper_mark_eV": -4.0}, "In 5p": {"electrons_per_atom": 1.5, "centre_eV": null, "lower_mark_eV": null, "upper_mark_eV": -2.7}, "S 3p": {"electrons_per_atom": 4.8, "centre_eV": -3.57, "lower_mark_eV": -6.3, "upper_mark_eV": -1.7}}, "shares_within_0.3_eV_of_the_valence_band_top_percent": {"Fe 3d": 77, "S 3p": 17, "In 5p": 2, "In 5s": 1, "the rest": 2}, "shares_within_0.3_eV_of_the_conduction_band_bottom_percent": {"Fe 3d": 77, "In 5s": 9, "S 3p": 8, "In 5p": 2, "the rest": 5}, "shares_of_the_highest_filled_state_percent": {"Fe 3d": 70, "S 3p": 27, "the rest": 2}, "shares_of_the_lowest_empty_state_percent": {"Fe 3d": 71, "In 5s": 14, "S 3p": 7, "In 5p": 2, "the rest": 6}}, "ground_state": {"method": "r²SCAN", "program": "our DFT code", "energy_above_hull_meV_per_atom": 16, "magnetic_order": "antiferromagnetic"}, "notes_on_the_results": {"notes": ["Part of In 5p lies far down, among the s bands, which pull its lower mark down to −14.0 eV, and can pull its centre too, which comes out at −7.39 eV, so neither is given as a value.", "The remaining notes are on the crystal's structure and ground state.", "In its magnetic order, a distortion strains the crystal by up to 1.0% and shifts atoms by up to 0.01 Å, which is averaged out in the structure that is given.", "Calculated moments can open a gap as narrow as this crystal's in one that is really a metal, as r²SCAN's do in TaSe₂, though a real gap may also be wider."]}, "run_times": {"this_property": ["Our DFT code, r²SCAN single point with density of states (28 atoms, 48 k-points, 384-point k-mesh for the density of states, spin-polarised): 99 s on 16 vCPUs (AMD EPYC)."]}}